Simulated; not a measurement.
{"formula": "ZrMoO4", "space_group": "I4_1/amd", "property": "Raman spectrum", "method": {"name": "harmonic modes at Γ, from force constants by displacements in r²SCAN+U, and Raman tensors by perturbation theory in PBEsol, with Placzek's formula for a powder's areas at 532 nm and 300 K, off resonance", "program": "The DFT code, with our own scripts for the modes, their symmetries and their areas", "known_error": "In our tests on 11 magnets with a gap, ten of them with a U, half of 62 measured Raman lines were met within 1.2%, and nine in ten within 3.8%; none of those crystals had an imaginary mode at Γ."}, "notes": ["Strongest means of largest area. Widths aren't calculated, and a narrow line may stand taller.", "At third order the DFT code takes a magnet only in a GGA without a U, whose gap is usually far too narrow, and the response may then be several times too large. So the lines' areas, the permittivity and any longitudinal frequency are unsettled, and nothing that rests on them counts as a value.", "Only a few kinds of bond are examined in naming a mode's motion, so it may also stretch others.", "Scattering by magnons is left out.", "The remaining notes are on the crystal's structure and ground state.", "The gap in r²SCAN+U may be too narrow, but a U on Mo or W can also open a gap in a crystal that is really a metal.", "r²SCAN+U can choose the wrong magnetic order, or give one to a crystal that really has none."], "caution": "Some of these results are doubtful; see the notes after them.", "values": {"lines_allowed_by_symmetry": 11, "strongest_line_cm-1": null, "strongest_line_percent_of_area": null, "strongest_line_efficiency_1e-9_per_cm_per_sr": null, "total_efficiency_1e-9_per_cm_per_sr": null, "lines": [{"frequency_cm-1": 161, "symmetry": "Eg", "area_percent_of_strongest": null, "kinetic_energy_and_motion": "Zr 65%, Mo 35%"}, {"frequency_cm-1": 166, "symmetry": "B1g", "area_percent_of_strongest": null, "kinetic_energy_and_motion": "Zr 57%, Mo 43%"}, {"frequency_cm-1": 276, "symmetry": "Eg", "area_percent_of_strongest": null, "kinetic_energy_and_motion": "Mo 65%, Zr 35%"}, {"frequency_cm-1": 318, "symmetry": "B2g", "area_percent_of_strongest": null, "kinetic_energy_and_motion": "O 100%"}, {"frequency_cm-1": 356, "symmetry": "B1g", "area_percent_of_strongest": null, "kinetic_energy_and_motion": "Mo 57%, Zr 43%"}, {"frequency_cm-1": 463, "symmetry": "Eg", "area_percent_of_strongest": null, "kinetic_energy_and_motion": "O 100%; stretches Mo–O"}, {"frequency_cm-1": 565, "symmetry": "Eg", "area_percent_of_strongest": null, "kinetic_energy_and_motion": "O 100%; stretches Zr–O"}, {"frequency_cm-1": 576, "symmetry": "B2g", "area_percent_of_strongest": null, "kinetic_energy_and_motion": "O 100%; stretches Mo–O and Zr–O"}, {"frequency_cm-1": 587, "symmetry": "Eg", "area_percent_of_strongest": null, "kinetic_energy_and_motion": "O 100%; stretches Mo–O and Zr–O"}, {"frequency_cm-1": 604, "symmetry": "B1g", "area_percent_of_strongest": null, "kinetic_energy_and_motion": "O 100%; stretches Zr–O and Mo–O"}, {"frequency_cm-1": 677, "symmetry": "A1g", "area_percent_of_strongest": null, "kinetic_energy_and_motion": "O 100%; stretches Zr–O and Mo–O"}], "optical_modes_by_where_symmetry_allows_them": {"Raman": "A1g + 3B1g + 2B2g + 5Eg", "infrared": "3A2u + 4Eu", "neither Raman nor infrared": "A1u + 2A2g + B1u + 2B2u"}, "mean_electronic_permittivity_in_PBEsol": null}, "structure": {"origin_choice": 2, "cell": {"a": 5.018, "c": 10.034}, "sites": [["Zr", "4a", 0, 0.75, 0.125], ["Mo", "4b", 0, 0.25, 0.375], ["O", "16f", 0.2562, 0, 0]], "relaxed_in": "r²SCAN+U (U = 2.7 eV on Mo)", "starting_structure": "a calculated one from the Alexandria database"}, "ground_state": {"method": "r²SCAN+U", "program": "dft", "energy_above_hull_meV_per_atom": 46, "magnetic_order": "ferromagnetic"}, "notes_on_the_results": {"notes": ["Those differ slightly, which adds to the error of any difference between the runs, and can by itself fail a check.", "By the unsettled areas, the line of largest area, at 587 cm⁻¹ and of symmetry Eg, has an efficiency of 379 × 10⁻⁹ per cm and steradian, and 27% of the area of all the lines. Together, they have 1422 × 10⁻⁹ per cm and steradian.", "With a least direct gap of only 1.43 eV in PBEsol, the Raman strengths are rough, and in our test a gap of 1.2 eV gave ZnO the wrong strongest line. They grow fast as a gap narrows, so any error in the gap shows in them, and a laser of 2.33 eV that is near the real gap, or above it, gives other strengths, by resonance.", "An imaginary frequency means that in r²SCAN+U the crystal would distort along that vibration. Moving the atoms along the vibration at 64i cm⁻¹ would lower the space group to I4_1/a.", "An imaginary mode, A2g at 64i cm⁻¹, isn't Raman-active, and so isn't among the lines.", "Its harmonic spectrum, by frozen waves, has a mode of 63i cm⁻¹ at Γ, so the crystal may distort at 0 K, and all of this is for the undistorted structure.", "The remaining notes are on the crystal's structure and ground state.", "The gap depends on the magnetic order: on the k-points of the final runs in r²SCAN+U, an order with opposed spins at +1.4 meV per Mo has a gap about 0.4 eV wider than the given order's.", "A U works against bonds between atoms of Mo or W, and favours moments in their place. In this crystal, atoms of Mo or W have moments, and their polyhedra share edges or faces. Not all such neighbours really bond. But if these do, their moments, their couplings and the gap may be false, and a form with shorter bonds may be more stable. An oxide may also seem much more stable than it is: of 36 with such moments, the U lowered the energy above the hull in 28, and by over 100 meV per atom in 11."]}, "run_times": {"this_property": ["r²SCAN+U finite-difference Γ-point phonons with their ground state (12 atoms, 75 k-points, spin-polarised): 30 s on 16 vCPUs (AMD EPYC).", "PBEsol single point (12 atoms, 75 k-points, spin-polarised): 5 s on 4 vCPUs (AMD EPYC).", "PBEsol DFPT Raman tensors and χ⁽²⁾ with their ground state (12 atoms, 5×5×5 k-mesh, 640-point k-mesh for the field's response in a reduced basis, spin-polarised): 36 min on 16 vCPUs (AMD EPYC).", "PBEsol single point, 2 runs (12 atoms, spin-polarised): 6 s (75 k-points) and 13 s (288 k-points) on 4 vCPUs.", "PBEsol single point with band energies (12 atoms, 288 k-points, bands at 102 k-points, spin-polarised): 7 s on 16 vCPUs (AMD EPYC).", "PBEsol single point with band energies (12 atoms, 288 k-points, bands at 37 k-points, spin-polarised): 20 s on 4 vCPUs (Intel Xeon).", "Together these used 9.7 vCPU-hours."]}}